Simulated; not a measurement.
{"subject": "Diffusion of one Cl adatom on monolayer 1T-PtSe₂", "series": ["Adatoms on monolayer 1T-PtSe₂, in which the adatom changes", "Cl adatoms on free-standing monolayers, in which the monolayer changes"], "substrate": "The cell has Pt₁₆Se₃₂ and one adatom, in 14.74 × 14.74 Å at 60°, and is 18.2 Å high. The sheet is free-standing, with no atom held, and its unstrained r²SCAN+rVV10 lattice constant is 3.684 Å. The clean slab was relaxed in each semilocal method, also from one random shake, which found nothing lower by over 0.02 eV.", "method": {"r²SCAN+rVV10": "Plane-wave PAW in the DFT code, with a cutoff of 570 eV (the middle of a smooth one), 2 × 2 k-points centred on Γ, Gaussian smearing of 0.01 eV extrapolated to zero, and a dipole correction. Spin is collinear, with a free moment. Each site and saddle is converged to 0.03 eV/Å on DFT's own forces, and each saddle's DFT curvature along its path is negative or nearly zero, unless a doubt says otherwise. Forces had an SCF tolerance of 1e-6 eV an atom, which is looser than the default. Each energy had the default, and the program's search for lower electronic states.", "rev-vdW-DF2": "Converged in the same way at its own lattice constant (+0.9%), with a cutoff of 420 eV. Its points began at r²SCAN+rVV10's, and it had no search of its own for other sites or paths.", "PBEsol": "Converged in the same way at its own lattice constant (+0.4%), with a cutoff of 420 eV. Its points began at r²SCAN+rVV10's, and it had no search of its own for other sites or paths.", "HSE06+D3(BJ)": "Single points on r²SCAN+rVV10's structures, at 420 eV, with the search for lower electronic states. D3 has its published weights, under which its coefficients can jump along a path, so the barriers are HSE06's without it. Only each route's highest saddle was repeated.", "search": "The learned potential PET-MAD-S v1.6.0, corrected to this case's 22 r²SCAN+rVV10 points, proposed the structures. From 8 unlike places it found 1 site and traced 2 paths between sites. Exchange with the surface's atoms isn't covered. Every energy here is DFT's, but which sites a saddle joins, and the stability of each point in other directions, rest on that corrected potential.", "left_out": "The energies have no zero-point or thermal part, and no spin–orbit coupling. The cell is neutral, and the surface has no defects but those named."}, "known_errors": ["Against 87 measured barriers on flat faces, mostly of metals, r²SCAN+rVV10's median error is 26% (0.08 eV), more often too high than too low, which misses our mark of 20%. Between cases that share an adatom or a substrate and differ by over 0.1 eV, it has the right order in 169 of 186 pairs, with a mean error of 47% of the mean difference. The measurements have errors too, and those of different laboratories sometimes differ severalfold. Only 9 of them aren't on metals (Ge(001), Si(001), TiO2(110), graphene), and there the median error is 31% (0.09 eV), or 26% in PBEsol.", "Against 26 measured adsorption energies of metal atoms, nearly all on metals, r²SCAN+rVV10's median error is 26% (0.53 eV; always guessing the measured median gives 15%), and it binds too strongly in 21. That misses our mark of 10%.", "A harder search from other starts, begun on another potential, was made for 10 random cases of this sort. It changed 1 of 8 barriers by over 0.03 eV (+0.03 eV), and 1 more had a value in only one of the searches. Rearranged structures are only met by chance, and it met one over 0.1 eV below the usual search's lowest in none of those cases. In one its lowest site was 0.4 eV (15%) higher.", "In 5 random cases on sheets, a wider cell changed barriers by a mean of 0.01 eV (2% of their mean size) and at most 0.02 eV, and adsorption energies by a mean of 0.03 eV (1% of their mean size) and at most 0.08 eV. In 1 case the larger cell gave no barrier."], "meanings": "An adsorption energy is from the clean slab and the free atom, and is negative where the atom binds. A barrier for hopping is the highest saddle on the lowest route that was found from the adatom's lowest site to a copy of it, less that site's energy. A structure counts as rearranged, and not as a site, if an atom of the slab has left its place, or if the adatom lies over 2 Å below where it would touch the slab from above (by covalent radii).", "doubts": ["Some of these results are doubtful; see the notes after them."], "energies_eV": {"barrier for hopping, in the easiest direction": {"r²SCAN+rVV10": 0.287, "rev-vdW-DF2": 0.175, "PBEsol": 0.184, "HSE06": 0.441}, "adsorption energy": {"r²SCAN+rVV10": -1.285, "rev-vdW-DF2": -1.449, "PBEsol": -1.556, "HSE06+D3(BJ)": -1.242}}, "agreement_between_methods": ["The barrier for hopping spans 0.266 eV among these 4 methods, or 98% of their mean size.", "The adsorption energy spans 0.314 eV among these 4 methods, or 23% of their mean size.", "They agree on the sign of each energy that more than one of them gives."], "rates_per_second": {"about": "At 25, 100, 250 and 400 °C, for crossing one copy of that saddle from the site that its barrier counts from, by transition-state theory with no tunnelling or recrossing. Every method takes r²SCAN+rVV10's prefactors, which treat the adatom alone, on a held slab, as a quantum harmonic oscillator. The prefactors haven't been checked against measurements, and an error of 0.1 eV in a barrier changes a rate 49-fold at 25 °C and 5.6-fold at 400 °C.", "hopping, in the easiest direction": {"prefactor": "2.3e12, 2.3e12, 2.3e12, 2.3e12 (from vibrations of 2.0, 2.0 and 5.7 THz at the site, and 2.4 and 4.3 THz across the saddle)", "r²SCAN+rVV10": "3.3e7, 3.1e8, 4.0e9, 1.6e10", "rev-vdW-DF2": "2.6e9, 1.0e10, 4.8e10, 1.1e11", "PBEsol": "1.8e9, 7.6e9, 3.9e10, 9.7e10", "HSE06": "8.2e4, 2.6e6, 1.3e8, 1.2e9", "fastest_over_slowest": "3.1e4, 3.9e3, 3.7e2, 98"}}, "routes_in_r²SCAN+rVV10": {"barrier for hopping, in the easiest direction": "Routes of this height span the whole plane. On the corrected potential one of them has 2 moves, of 2.2 and 1.5 Å, and advances by (3.7, 0.0) Å."}, "sites_and_saddles_in_r²SCAN+rVV10": {"lowest site": {"place": "0.9 Å from the site above a chalcogen of the lower plane", "nearest_neighbours_A": "1 Se at 2.40", "height_over_the_clean_slab's_outermost_atom_A": 2.11, "most_displaced_atom_of_the_slab": "Se, by 0.08 Å", "adatom's_Bader_charge_e": -0.4, "adatom's_Hirshfeld_moment_muB": 0.26, "cell's_moment_muB": 1.0, "highest_filled_and_lowest_empty_level_at_the_sampled_k_points_from_the_vacuum_eV": {"r²SCAN+rVV10": [-5.82, -5.41], "HSE06+D3(BJ)": [-6.03, -5.21]}, "atoms_around_the_adatom_A": "Cl 0.00 0.00 0.00; Se -1.04 -0.60 -2.08; Se 2.64 -0.63 -2.09; Se 0.77 2.60 -2.09; Pt -1.06 1.52 -3.40; Pt 0.78 -1.68 -3.40"}, "saddle of the hop": {"energy_over_the_lowest_site_eV": 0.287, "place": "0.3 Å from the site above a chalcogen of the lower plane", "nearest_neighbours_A": "2 Se at 2.80, 1 Se at 3.21", "height_over_the_clean_slab's_outermost_atom_A": 2.0, "most_displaced_atom_of_the_slab": "Se, by 0.08 Å", "adatom's_Bader_charge_e": -0.45, "adatom's_Hirshfeld_moment_muB": 0.24, "cell's_moment_muB": 1.0, "highest_filled_and_lowest_empty_level_at_the_sampled_k_points_from_the_vacuum_eV": {"HSE06+D3(BJ)": [-6.28, -6.01]}, "adatom's_rough_share_of_the_motion_along_the_path": 0.73, "atoms_around_the_adatom_A": "Cl 0.00 0.00 0.00; Se -1.83 -0.72 -1.99; Se 1.84 -0.72 -1.99; Se 0.00 2.51 -1.99; Pt 0.00 -1.77 -3.31; Pt -1.83 1.42 -3.29; Pt 1.84 1.42 -3.29"}}, "clean_surface": {"band_edges_on_a_Γ_centred_3x3_mesh_from_the_vacuum_eV": {"r²SCAN+rVV10": [-5.95, -4.36], "HSE06+D3(BJ)": [-6.08, -4.12]}, "the_same_at_the_k_points_of_the_adatom's_runs,_which_can_miss_the_edges": {"r²SCAN+rVV10": [-5.95, -4.35], "HSE06+D3(BJ)": [-6.08, -4.12]}}, "free_atom": {"moment_muB": {"r²SCAN+rVV10": 1.0, "rev-vdW-DF2": 1.0, "PBEsol": 1.0, "HSE06+D3(BJ)": 1.0}}, "notes_on_the_results": {"doubts": ["In r²SCAN+rVV10 the saddle of the hop has partly filled or nearly touching levels, so the energy and moment there may depend on the cell and the k-mesh, and no polaron was sought."]}, "run_times": ["r²SCAN+rVV10 scan of a sheet's lattice constant in the DFT code (3 atoms): 21 s on 8 vCPUs (AMD EPYC).", "r²SCAN+rVV10 relaxation of a clean slab (48 atoms): 189 s on 16 vCPUs (AMD EPYC).", "search for sites and paths on the learned potential PET-MAD-S v1.6.0 (49 atoms): 48 s on 8 vCPUs (AMD EPYC).", "r²SCAN+rVV10 single points that steer the search in the DFT code, 5 runs (49 atoms): 96 to 260 s each on 16 vCPUs (AMD EPYC, Intel Xeon).", "search for sites and paths on the learned potential PET-MAD-S v1.6.0, corrected to the DFT points so far, 3 runs (49 atoms): 72 to 107 s each on 8 vCPUs (AMD EPYC, Intel Xeon).", "r²SCAN+rVV10 points that settle a minimum, and its search for lower states, in the DFT code (49 atoms): 511 s on 16 vCPUs (AMD EPYC).", "r²SCAN+rVV10 points that settle a saddle, and its search for lower states, in the DFT code (49 atoms): 973 s on 16 vCPUs (AMD EPYC).", "r²SCAN+rVV10 single point of a clean slab, with the search for lower states, in the DFT code (48 atoms): 529 s on 16 vCPUs (Intel Xeon).", "r²SCAN+rVV10 states of a free atom in the DFT code (1 atoms): 914 s on 8 vCPUs (Intel Xeon).", "r²SCAN+rVV10 single point of a clean slab, for its band edges, in the DFT code (48 atoms): 19 s on 32 vCPUs (Intel Xeon).", "r²SCAN+rVV10 single points for the adatom's vibrations in the DFT code, 2 runs (49 atoms): 563 to 1,022 s each on 16 vCPUs (Intel Xeon).", "rev-vdW-DF2 scan of a sheet's lattice constant in the DFT code (3 atoms): 20 s on 8 vCPUs (AMD EPYC).", "rev-vdW-DF2 relaxation of a clean slab, 2 runs (48 atoms): 35 to 145 s each on 16 vCPUs (Intel Xeon, Intel Xeon Platinum 8488C).", "rev-vdW-DF2 single point of a clean slab, with the search for lower states, in the DFT code (48 atoms): 95 s on 16 vCPUs (Intel Xeon).", "rev-vdW-DF2 states of a free atom in the DFT code (1 atoms): 169 s on 8 vCPUs (AMD EPYC 9755).", "rev-vdW-DF2 points that settle a minimum, and its search for lower states, in the DFT code (49 atoms): 592 s on 16 vCPUs (Intel Xeon).", "rev-vdW-DF2 points that settle a saddle, and its search for lower states, in the DFT code (49 atoms): 482 s on 16 vCPUs (Intel Xeon).", "PBEsol scan of a sheet's lattice constant in the DFT code (3 atoms): 13 s on 8 vCPUs (AMD EPYC).", "PBEsol relaxation of a clean slab, 2 runs (48 atoms): 21 to 378 s each on 16 vCPUs (AMD EPYC, Intel Xeon).", "PBEsol single point of a clean slab, with the search for lower states, in the DFT code (48 atoms): 104 s on 16 vCPUs (Intel Xeon).", "PBEsol states of a free atom in the DFT code (1 atoms): 29 s on 8 vCPUs (AMD EPYC).", "PBEsol points that settle a minimum, and its search for lower states, in the DFT code (49 atoms): 371 s on 16 vCPUs (Intel Xeon).", "PBEsol points that settle a saddle, and its search for lower states, in the DFT code (49 atoms): 408 s on 16 vCPUs (Intel Xeon).", "HSE06+D3(BJ) single point of a clean slab, with the search for lower states, in the DFT code (48 atoms): 36 s on one H100.", "HSE06+D3(BJ) states of a free atom in the DFT code (1 atoms): 88 s on 8 vCPUs (AMD EPYC 9755).", "HSE06+D3(BJ) single point of a clean slab, for its band edges, in the DFT code (48 atoms): 9 s on one H100.", "HSE06+D3(BJ) single points, with the search for lower states, in the DFT code (49 atoms): 118 s on one H100."]}